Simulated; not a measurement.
{"formula": "Be2Sn2As3P", "space_group": "C2", "property": "Pockels effect", "method": {"name": "r²SCAN perturbation theory for χ⁽²⁾, the Raman tensors, the Born charges and the vibrations at Γ, in a clamped cell at 0 K and at low optical frequency", "program": "The DFT code, with our own scripts for combining those by Veithen, Gonze and Ghosez's formula", "known_error": "In our tests on three crystals whose gaps in r²SCAN are under 1.5 eV, CdSe's r was 0.9 times the measured one, GaAs's 1.4 times, and CuCl's had the wrong sign."}, "notes": ["r is in Voigt's notation, with x along a, y along b and z normal to both. Symmetry gives the entries that aren't listed, and all change sign in the inverted crystal.", "Each largest value is over all polarisations of the light and directions of the field. The field's sense, which isn't given, is the one that makes r positive, and its parts' signs follow that.", "A field E changes the refractive index n by −n³rE/2.", "The electrons' and the ions' parts are given for the six largest entries only.", "The values leave out spin–orbit coupling."], "structure": {"cell": {"a": 12.473, "b": 5.562, "c": 5.561, "beta": 116.28}, "sites": [["Be", "4c", 0.1214, 0, 0.3804], ["Sn", "4c", 0.1241, 0.4876, 0.87], ["As", "2a", 0, 0.7955, 0], ["As", "4c", 0.2499, 0.7439, 0.6952], ["P", "2b", 0, 0.1954, 0.5]], "relaxed_in": "r²SCAN", "starting_structure": "a calculated one from the Open Quantum Materials Database"}, "values": {"largest_r_pm_per_V": 1.36, "largest_n3r_pm_per_V": 51.2, "largest_n3r_over_the_permittivity_along_the_field_pm_per_V": 3.99, "of_the_largest_r": {"light_polarised": "at θ = 58° from z and φ = 124° from x", "field": "at θ = 72° from z and φ = −8° from x", "electrons_part_pm_per_V": 1.27, "ions_part_pm_per_V": 0.09, "clamped_permittivity_along_the_field": 12.8, "vibrations_that_give_most": [{"frequency_cm-1": 128, "part_pm_per_V": 0.98, "kinetic_energy": "60% on As and 31% on Sn"}, {"frequency_cm-1": 229, "part_pm_per_V": -0.42, "kinetic_energy": "63% on As and 33% on Sn"}, {"frequency_cm-1": 542, "part_pm_per_V": -0.24, "kinetic_energy": "81% on Be and 16% on P"}]}, "r_pm_per_V": {"r61": -0.98, "r43": 0.86, "r41": 0.84, "r32": 0.7, "r12": -0.69, "r52": 0.43, "r63": 0.33, "r22": 0.0}, "electrons_parts_pm_per_V": {"r61": -1.0, "r43": 1.21, "r41": 0.71, "r32": 1.22, "r12": -1.06, "r52": 0.78}, "ions_parts_pm_per_V": {"r61": 0.02, "r43": -0.35, "r41": 0.13, "r32": -0.52, "r12": 0.37, "r52": -0.35}, "refractive_indices_for_light_polarised": {"at θ = 79° from z and φ = 0° from x": 3.242, "along b": 3.362, "at θ = 11° from z and φ = 180° from x": 3.366}}, "ground_state": {"method": "r²SCAN", "program": "dft", "energy_above_hull_meV_per_atom": 3, "magnetic_order": "none"}, "notes_on_the_results": {"notes": ["The electrons' response keeps r²SCAN's own gap, which is about 1.0 eV on its k-mesh, though a mesh can miss the band edges. The cell is clamped, as above its acoustic resonances, so the part that a piezoelectric strain adds is left out.", "The product n³r is largest for about the same light and field as r.", "The ratio of n³r to the clamped permittivity along the field is largest for about the same light and field as r.", "The remaining notes are on the crystal's structure and ground state.", "At its size, the gap in r²SCAN is typically 20 to 40% too narrow, by our tests, and can be under half the real one."]}, "run_times": {"this_property": ["r²SCAN DFPT Raman tensors and χ⁽²⁾ with their ground state (8 atoms, 4×4×4 k-mesh, 11×11×11 k-mesh for the density and further k-points of its own for the field's response): 14 min on 16 vCPUs (AMD EPYC).", "r²SCAN DFPT Γ-point phonons, permittivity and Born charges with their ground state (8 atoms, 128 k-points, 432-point k-mesh for the density and further k-points of its own for the field's response): 55 s on 16 vCPUs (AMD EPYC).", "Together these used 4.0 vCPU-hours."]}}